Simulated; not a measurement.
{"formula": "SbI3", "space_group": "R-3", "property": "doping limits", "method": {"name": "r²SCAN+rVV10 supercells of the charged native defects, at one k-point, corrected for their size, and set against HSE06's band edges", "program": "VASP 6.6.1, with our DFT code for the band edges and the permittivity, and pydefect 0.10.1 for the correction", "known_error": "Where two crystals' limits differed by 0.75 eV or more, the one with the lower value had reached the higher measured carrier density in 26 of 26 p-type pairs, mostly against three oxides, and 36 of 47 n-type ones, and in wide gaps the limits can be too hopeful by 0.7 eV or more."}, "notes": ["The limits are from vacancies of Sb and I; interstitial Sb and I; the antisites I on Sb and Sb on I. Net charges are in brackets, with any spin. With its electrons paired, each is taken at its usual charges, or, if it has none, at growing charges of both signs, up to one that is too great for it, and beyond 4 only as far as its ions' full charges lead. Unpaired electrons are tried where one of those states has a level for them. A listed state needn't be the defect's stable one anywhere in the gap, and at a high charge may include carriers that the host traps beside it. The supercell has 48 atoms, and its images lie 13.3 Å apart. There, at one mean-value k-point, away from Γ, VASP relaxed 46 defect structures with PBEsol, and then, with r²SCAN+rVV10, each defect's best at each charge that it held. A relaxation stops, often at its first step in the second functional, once it is predicted to gain under 4 meV more in the first or 8 meV in the second, and that gain is counted. One that runs out of steps may have up to 50 meV left. The size correction (after Kumagai and Oba) uses a static permittivity of 7 to 22 by axis.", "A limit is the Fermi level at which the first of these native defects costs nothing, and says nothing of whether a dopant dissolves or is shallow. The growth may be as rich in I as the element is at 0 K, and isn't limited by the hot gas.", "The remaining notes are on the crystal's structure and ground state.", "The gap of a halide in r²SCAN+rVV10 is typically 25 to 35% too narrow, by our tests.", "With spin–orbit coupling a gap in r²SCAN+rVV10 is usually too narrow, so it needn't be nearer the real one than the gap without."], "structure": {"cell": {"a": 7.424, "c": 20.703}, "sites": [["Sb", "6c", 0, 0, 0.1683], ["I", "18f", 0.0058, 0.3366, 0.919]], "relaxed_in": "r²SCAN+rVV10", "starting_structure": "a measured one from the Crystallography Open Database"}, "values": {"host_band_gap_eV": 2.61, "p_type_limit_above_valence_band_eV": 0.3, "n_type_limit_below_conduction_band_eV": 1.06, "growth_for_these_limits": "the best for each doping"}, "ground_state": {"method": "r²SCAN+rVV10", "program": "our DFT code", "energy_above_hull_meV_per_atom": 0, "magnetic_order": "none"}, "notes_on_the_results": {"notes": ["Aligned by the mean electrostatic potential, HSE06's valence-band top lies 0.23 eV below r²SCAN+rVV10's, and its conduction-band bottom 0.14 eV above r²SCAN+rVV10's, whose gap is 2.25 eV with the supercell's settings. These values leave out spin–orbit coupling, which narrows the ground state's gap by 0.41 eV. The chemical potentials are bounded by the crystal's competing phases, calculated in our DFT code with r²SCAN+rVV10 at 0 K. Any lower form of its own formula is ignored.", "p-type limit: 0.30 eV, counted from the valence-band top into the gap. With the Fermi level there, interstitial Sb (3+) costs nothing. This is in the growth that favours p-type doping most, with chemical potentials, counted from the elements at 0 K, of −1.47 eV for Sb and 0.00 eV for I, in equilibrium with elemental I.", "In that growth, with the Fermi level at the valence-band top, the formation energies, in the order in which the donors would pin it, are −0.89 eV for interstitial Sb (3+), 1.03 eV for Sb on I (4+), 0.35 eV for the I vacancy (+), 0.71 eV for interstitial Sb (2+, spin 1/2), 0.38 eV for interstitial I (+), 0.98 eV for I on Sb (2+), 1.77 eV for Sb on I (3+, spin 1/2), 2.04 eV for Sb on I (2+), 1.23 eV for I on Sb (+, spin 1/2) and 3.00 eV for Sb on I (+, spin 1/2). Interstitial Sb (3+) has 6 I at 3.08 Å.", "n-type limit: 1.06 eV, counted from the conduction-band bottom into the gap. With the Fermi level there, the Sb vacancy (3−) costs nothing. This is in the growth that favours n-type doping most, with chemical potentials, counted from the elements at 0 K, of 0.00 eV for Sb and −0.49 eV for I, in equilibrium with elemental Sb.", "In that growth, with the Fermi level at the conduction-band bottom, the formation energies, in the order in which the acceptors would pin it, are −3.17 eV for the Sb vacancy (3−), −2.62 eV for I on Sb (4−), −1.08 eV for Sb on I (2−), −0.96 eV for the Sb vacancy (2−, spin 1/2), −0.87 eV for the I vacancy (2−, spin 1/2), −1.25 eV for I on Sb (3−, spin 1/2), −0.63 eV for I on Sb (2−), −0.29 eV for the I vacancy (−), −0.19 eV for Sb on I (−, spin 1/2), 0.45 eV for interstitial I (−) and 1.30 eV for I on Sb (−, spin 1/2). Around the Sb vacancy (3−), its 6 nearest I (at first 3.00 to 3.07 Å away) move about 0.05 Å inwards.", "HSE06 often falls short in a gap this wide. DD-RSH-CAM, a hybrid whose exact exchange follows the crystal's screening in r²SCAN, puts the band edges 2.9 eV apart, by our DFT code and without spin–orbit coupling. With its edges in place of HSE06's, the same defects would give a p-type limit of 0.40 eV and an n-type limit of 1.27 eV. In our tests on four oxides and nitrides, published n-type limits lay within about 0.2 eV of DD-RSH-CAM's, and three p-type ones between the two hybrids'.", "Interstitial I (2+), interstitial Sb (5+), interstitial Sb (4+), I on Sb (4+) and I on Sb (3+) are left out, since each doesn't hold that charge here, and takes electrons from the valence band or from distant atoms. Sb on I (4−) and Sb on I (3−) are left out, since each doesn't hold that charge here, and gives electrons to the conduction band or to distant atoms. Whether a defect holds a charge was tested only in PBEsol or r²SCAN, so a state that is left out might be held with the Fermi level between r²SCAN's band edge and HSE06's. A hole or an electron in a wide orbital that is made of a band's own states is taken to move with that band's edge from r²SCAN to HSE06. The formation energies above include that change, which is 0.23 eV for I on Sb (+, spin 1/2) and 0.23 eV for the Sb vacancy (2−, spin 1/2)."]}, "run_times": {"this_property": ["Our DFT code, r²SCAN single point, 2 runs (8 atoms): 9 s (3×3×3 k-mesh) and 13 s (5×5×5 k-mesh) on 4 vCPUs (AMD EPYC).", "Our DFT code, r²SCAN single point with band energies, 3 runs (8 atoms, 3×3×3 k-mesh): from 11 s (bands at 15 k-points) to 17 s (bands at 51 k-points) on 4 vCPUs (AMD EPYC), summing to 43 s.", "Our DFT code, HSE06 single point with band energies (8 atoms, 3×3×3 k-mesh, bands at 6 k-points): 50 s on 16 vCPUs (AMD EPYC).", "Our DFT code, r²SCAN single point with band energies (8 atoms, 4×4×4 k-mesh, bands at 4 k-points): 12 s on 4 vCPUs (AMD EPYC).", "Our DFT code, r²SCAN DFPT Γ-point phonons, permittivity and Born charges with their ground state (8 atoms, 4×4×4 k-mesh, further k-points of its own for the field's response): 23 s on 16 vCPUs (AMD EPYC).", "pydefect, finite-size charge corrections, 67 runs: 2 to 3 s each on 4 vCPUs, summing to 2.3 min.", "Our DFT code, r²SCAN DFPT permittivity and Born charges with their ground state (8 atoms, 4×4×4 k-mesh, further k-points of its own for the field's response): 14 s on 16 vCPUs (AMD EPYC).", "Our DFT code, RPA@r²SCAN dielectric matrix at one q-point with its ground state (8 atoms, 4 k-points, 1,374 empty bands, 150 eV screening cutoff): 49 s on 16 vCPUs (Intel Xeon).", "Our DFT code, DD-RSH-CAM single point (8 atoms, 3×3×3 k-mesh): 33 s on 16 vCPUs (Intel Xeon).", "Our DFT code, DD-RSH-CAM's screened stand-in single point with band energies (8 atoms, 3×3×3 k-mesh, bands at 6 k-points): 2.5 min on 16 vCPUs (Intel Xeon).", "Its runs, timed or not, include those on the perfect crystal, and any on an element, but not those behind its hull of competing phases."]}}